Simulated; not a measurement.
{"formula": "CaMnZnH6", "space_group": "P6_3/mmc", "property": "relaxed structure and formation energy", "method": {"name": "r²SCAN", "program": "dft", "known_error": "On compounds other than oxides and halides in our tests, it missed measured formation enthalpies by 0.06 eV per atom and volumes by 1.6% on average. Its competing phases and elements may have used any of our builds. Put on one zero, their energies agreed within 0.13 meV per atom in nine of ten, but about one magnetic run in fifty ended in another state."}, "notes": ["A learned potential took the relaxation's first steps, and DFT finished it. No distortion of lower symmetry was looked for, except any that an order of spins or orbitals brings, so the crystal may be unstable against one.", "The hull is built from a list of measured and predicted phases of these elements, in the same method. Most of those were relaxed by a learned potential and then loosely by DFT, which in a few left the potential's cell as it was.", "In our tests the cohesive energies of 22 transition metals missed by 0.4 eV per atom on average, and a compound carries its elements' errors in proportion.", "The formation energy leaves out zero-point energy, which matters with so much hydrogen.", "Our list of phases has no other structure of this formula, so none was compared.", "Its gap is called direct or indirect in the zone of the magnetic cell, which is 4 times as large as the crystal's primitive cell and folds its bands.", "r²SCAN can choose the wrong magnetic order, or give one to a crystal that really has none."], "caution": "Some of these results are doubtful; see the notes after them.", "structure": {"cell": {"a": 4.476, "c": 8.888}, "sites": [["Ca", "2a", 0, 0, 0], ["Mn", "2c", "1/3", "2/3", 0.25], ["Zn", "2d", "1/3", "2/3", 0.75], ["H", "12k", 0.4822, 0.9644, 0.1229]], "relaxed_in": "r²SCAN", "before_relaxation": {"source": "a calculated one from the Alexandria database", "space_group": "P6_3/mmc", "cell": {"a": 4.496, "c": 8.763}, "sites": [["Ca", "2a", 0, 0, 0], ["Mn", "2c", "1/3", "2/3", 0.25], ["Zn", "2d", "1/3", "2/3", 0.75], ["H", "12k", 0.4812, 0.9624, 0.1192]]}}, "values": {"formation_energy_eV_per_atom": -0.209, "energy_above_hull_meV_per_atom": 69, "cohesive_energy_eV_per_atom": 2.52, "band_gap_eV": 0.5, "gap_is_direct": false, "least_direct_gap_eV": 0.51, "density_g_per_cm3": 3.58, "volume_Å3_per_atom": 8.57, "magnetic_order": "antiferromagnetic", "kind_of_order_is_decided_in_this_method": true, "net_moment_μB_per_formula_unit": 0.0, "dimensions_of_bonding": 3, "is_polar": false, "nearest_neighbours_Å": {"Mn–H": 1.62, "Zn–H": 1.82, "Ca–H": 2.49}, "neighbours": {"Ca": "12 H at 2.49 Å", "Mn": "6 H at 1.62 Å and 3 Zn at 2.58 Å [MnH₆ trigonal prism]", "Zn": "6 H at 1.82 Å and 3 Mn at 2.58 Å [ZnH₆ trigonal prism]", "H": "1 Mn at 1.62 Å, 1 Zn at 1.82 Å and 2 Ca at 2.49 Å"}, "shortest_distances_of_other_pairs_Å": {"Ca–Mn": 3.41, "Ca–Zn": 3.41}, "lowest_mixture_of_other_formulas": [{"formula": "Ca2MnH6", "space_group": "Fm-3m", "share_of_atoms": 0.5, "formation_energy_eV_per_atom": -0.52, "structure_is_by_analogy": true}, {"formula": "H2", "share_of_atoms": 0.333}, {"formula": "MnZn2", "space_group": "P6_3/mmc", "share_of_atoms": 0.167, "formation_energy_eV_per_atom": -0.105, "structure_is_by_analogy": true}], "energy_above_that_mixture_meV_per_atom": 69}, "notes_on_the_results": {"notes": ["Through its 12 H, Ca shares edges with 6 Ca, 6 Mn and 6 Zn. Through its 6 H, Mn shares edges with 6 Ca and 3 Zn. Through its 6 H, Zn shares edges with 6 Ca and 3 Mn.", "The formation energy is relative to fcc Ca, antiferromagnetic δ-Mn (lower in r²SCAN than its usual form), hcp Zn and H₂ molecules.", "In its magnetic order, a distortion strains the crystal by up to 0.5% and shifts atoms by up to 0.05 Å, which is averaged out in the structure that is given.", "Without a U, the gap in r²SCAN of a compound with moments on an open d shell can be several times too narrow."]}, "run_times": {"relaxation_and_ground_state": ["The learned potential PET-OMat, first guess at the structure, which DFT may not use (18 atoms): 8 s on 4 vCPUs (AMD EPYC).", "r²SCAN single point, 7 runs (18 atoms): from 11 s (256 k-points, light settings) to 27 s (256 k-points, spin-polarised, light settings) on 4 vCPUs (Intel Xeon), summing to 2.3 min.", "r²SCAN single point, 17 runs (spin-polarised): from 7 s (36 atoms, 128 k-points, light settings) to 85 s (72 atoms, 144 k-points) on 16 vCPUs, summing to 9.3 min.", "r²SCAN relaxation, 5 runs (spin-polarised): from 20 s (36 atoms, 60 k-points, 7 steps) to 88 s (72 atoms, 36 k-points, 7 steps) on 16 vCPUs (Intel Xeon), summing to 3.5 min.", "r²SCAN single point (18 atoms, 256 k-points, spin-polarised, light settings): 5.3 min on 4 vCPUs (Intel Xeon).", "r²SCAN single point (36 atoms, 128 k-points, spin-polarised, light settings): 27 s on 16 vCPUs (Intel Xeon).", "r²SCAN single point with band energies, 3 runs (72 atoms, 144 k-points, spin-polarised): from 79 s (bands at 7 k-points) to 4.5 min (bands at 72 k-points) on 16 vCPUs (Intel Xeon), summing to 7.3 min.", "Together these used 6.0 vCPU-hours."]}}